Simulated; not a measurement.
{"formula": "BaRhPt2Ga4", "space_group": "R-3m", "property": "orbital make-up of the electronic states", "method": {"name": "r²SCAN, with Löwdin's projections of the states", "program": "our DFT code", "known_error": "In our tests on 61 crystals, our DFT code and VASP agreed within 0.05 eV on a centre and 1 point on a share nine times in ten, but another choice of orbitals often changes a share by 10 to 60% of itself, and typically moves a centre by 0.1 eV, or by 0.3 for an early metal's d and 0.7 for a metal's p."}, "notes": ["Our DFT code projects the states on free atoms' orbitals, made orthogonal by Löwdin's method, and our own script averages over energy, so counts and shares are approximate.", "A shell's centre is the mean energy of the middle 80% of its filled states, over all its element's atoms, and its marks are the means around their 10% and 90% points. Its count includes its share of the bonds, so a formally empty shell has one too.", "Energies are from the Fermi level, and states are counted down to −12 eV, or −17 for Ba 5p, Ga 4s and Ga 4p. A shell may have gaps between its marks, so its centre is a mean and needn't be a level. Weight in a distant band can pull a mark far out, and the centre too.", "Densities of states are of both spins, and are converged to about 5%, except beside narrow peaks and in dips. Those at the Fermi level are averaged over about 0.1 eV, so beside a steep edge they take in its tail.", "The rest of the states lies in shells that aren't named, such as most elements' outer s, or in no orbital, as between the atoms. Most metals' empty p shells aren't projected on, so their neighbours' counts and shares take in part of that weight.", "The empty d shell of Ba is projected on for the shares, and not for the counts.", "The d shell of Ba is wide enough to take in part of the neighbours' states, so its weight at the Fermi level can be too high.", "These states are calculated without spin–orbit coupling, which would split Ba 5p and Pt 5d."], "values": {"filled_shells": {"Ba 5p": {"electrons_per_atom": 5.9, "centre_eV": -13.66, "lower_mark_eV": -13.9, "upper_mark_eV": -13.1}, "Rh 4d": {"electrons_per_atom": 8.4, "centre_eV": -2.76, "lower_mark_eV": -5.7, "upper_mark_eV": -1.2}, "Pt 5d": {"electrons_per_atom": 9.0, "centre_eV": -3.8, "lower_mark_eV": -5.8, "upper_mark_eV": -1.9}, "Ga 4s": {"electrons_per_atom": 1.2, "centre_eV": -6.78, "lower_mark_eV": -9.8, "upper_mark_eV": -1.8}, "Ga 4p": {"electrons_per_atom": 2.2, "centre_eV": -3.75, "lower_mark_eV": -8.6, "upper_mark_eV": -0.7}}, "states_at_the_fermi_level_per_eV_per_atom": 0.55, "mean_states_per_eV_per_atom_in_ranges_from_the_fermi_level": {"−1.5 to 0 eV": 0.44, "−0.3 to 0 eV": 0.42, "0 to 0.3 eV": 0.37, "0 to 1.5 eV": 0.38}, "shares_at_the_fermi_level_percent": {"Ga 4p": 37, "Pt 5d": 20, "Rh 4d": 16, "Ba 5d": 11, "Ga 4s": 9, "the rest": 7}, "states_at_the_fermi_level_per_eV_per_atom_of_its_element": {"Ba 5d": 0.48, "Rh 4d": 0.71, "Pt 5d": 0.44, "Ga 4s": 0.1, "Ga 4p": 0.41}}, "structure": {"cell": {"a": 4.265, "c": 29.226}, "sites": [["Ba", "3a", 0, 0, 0], ["Rh", "3b", 0, 0, 0.5], ["Pt", "6c", 0, 0, 0.2264], ["Ga", "6c", 0, 0, 0.135], ["Ga", "6c", 0, 0, 0.4105]], "relaxed_in": "r²SCAN", "starting_structure": "a calculated one from the Alexandria database"}, "ground_state": {"method": "r²SCAN", "program": "our DFT code", "energy_above_hull_meV_per_atom": 82, "magnetic_order": "none"}, "notes_on_the_results": {"notes": ["Within 1.5 eV of the Fermi level the density of states, per eV and atom and averaged over about 0.1 eV, is highest (0.60) at the lower end of that range. Within 1.5 eV of the Fermi level it is lowest (0.26) at +0.45 eV."]}, "run_times": {"this_property": ["Our DFT code, r²SCAN single point with density of states, 2 runs (8 atoms, 10×10×10 k-mesh, 18×18×18 k-mesh for the density of states): 21 to 34 s each on 16 vCPUs (AMD EPYC).", "Of these, the runs added for the analysis of the shells (methods run: r²SCAN) used 5.6 vCPU-minutes.", "Of these, the runs added for the analysis of the Fermi level (methods run: r²SCAN) used 9.1 vCPU-minutes.", "A calculation may also rest on runs that weren't added for it."]}}